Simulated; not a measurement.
{"formula": "Fe2IrPd", "space_group": "P4/mmm", "property": "magnetic ground state among collinear orders", "method": {"name": "r²SCAN", "program": "dft", "known_error": "On metals of V to Ni other than oxides and halides in our tests, it told rightly whether a magnet has a net moment or is an antiferromagnet in 82 of 96, made strong magnets' net moments 14% too large on average, and gave moments to 13 of 22 that have no magnetic order. Its competing phases and elements may have used any of our builds. Put on one zero, their energies agreed within 0.13 meV per atom in nine of ten, but about one magnetic run in fifty ended in another state."}, "notes": ["The moments are spins alone, and a site's is that within a sphere whose radius is about 0.4 of its atom's shortest bond.", "The values with spin–orbit coupling rest on a further run, with no atom moved and the spins started along c. All the others leave it out.", "r²SCAN puts the magnetic metals Cr, Fe and Co too low in energy beside many of their compounds, so one that has been made can seem unstable, most of all where that element is among its competing phases.", "Plain r²SCAN's moments in the antiferromagnetic metals that we tested were about right where the measured ones are large, but 1 to 2 μB too high where those are about 2 μB or less. Plain r²SCAN also gives moments, small or large, to many metals that have no magnetic order."], "caution": "Some of these results are doubtful; see the notes after them.", "values": {"magnetic_order": "antiferromagnetic", "kind_of_order_is_decided_in_this_method": true, "net_moment_μB_per_formula_unit": 0.0, "site_moments_μB": {"Fe": [3.29, -3.29]}, "with_spin_orbit": {"sizes_of_spin_moments_μB": {"Fe": 3.28}}, "without_it_on_the_same_k_points": {"sizes_of_spin_moments_μB": {"Fe": 3.29}}, "list_of_orders": [{"order": "the ground state's order (spins opposed in all of the Fe–Fe pairs at 2.82 Å, all at 3.35 Å and all at 3.58 Å)", "energy_meV_per_magnetic_atom": -116}, {"order": "spins opposed in half of the Fe–Fe pairs at 2.82 Å, none at 3.35 Å and none at 3.58 Å", "energy_meV_per_magnetic_atom": -74}, {"order": "spins opposed in all of the Fe–Fe pairs at 2.82 Å, all at 3.35 Å and none at 3.58 Å", "energy_meV_per_magnetic_atom": -48}, {"order": "spins opposed in half of the Fe–Fe pairs at 2.82 Å, none at 3.35 Å and all at 3.58 Å", "energy_meV_per_magnetic_atom": -7.2}, {"order": "parallel spins", "energy_meV_per_magnetic_atom": 0}]}, "structure": {"cell": {"a": 2.793, "c": 6.956}, "sites": [["Fe", "2g", 0, 0, 0.2414], ["Ir", "1c", 0.5, 0.5, 0], ["Pd", "1d", 0.5, 0.5, 0.5]], "relaxed_in": "r²SCAN", "starting_structure": "a calculated one from the Alexandria database"}, "ground_state": {"method": "r²SCAN", "program": "dft", "energy_above_hull_meV_per_atom": 13}, "notes_on_the_results": {"notes": ["By their coarse meshes of k-points, the list's energies can be several meV off.", "Spins are opposed in all of the Fe–Fe pairs at 2.79 Å and in all at 3.36 Å. The spins form alternating (112) layers, 1.7 Å apart.", "This is the lowest state found from 14 collinear starts. The list's distances and energies, per Fe, are from rougher runs with fewer k-points, on the structure relaxed from parallel spins. With the two compared states relaxed and with the full k-points, this state lies 123 meV per Fe below parallel spins. The list leaves out further states, from +1.1 up."]}}